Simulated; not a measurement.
{"formula": "La8MgN5", "space_group": "C2/m", "property": "electric field gradients and quadrupole couplings", "method": {"name": "r²SCAN", "program": "dft", "known_error": "In our tests on 74 crystals, none a known magnet or with a U, 83 quadrupole couplings lay typically 10% from the measured ones, but small ones can be far off, and in four salts with nearly degenerate d orbitals Fe's Mössbauer splittings were mostly 1.6 to 3 times too large."}, "notes": ["The gradients are for atoms at rest. Vzz is the tensor's principal value of largest size. A coupling is the size of eQVzz/h, for the isotope's tabulated quadrupole moment Q (Stone, IAEA, INDC(NDS)-0833, 2021). A site's number counts its element's sites in the structure's order.", "The remaining notes are on the crystal's structure and ground state.", "r²SCAN can give a metal moments that are too large, or that the real one lacks, and can choose the wrong order."], "caution": "Some of these results are doubtful; see the notes after them.", "structure": {"cell": {"a": 19.32, "b": 3.671, "c": 9.603, "beta": 104.46}, "sites": [["La", "4i", 0.0772, 0, 0.651], ["La", "4i", 0.2632, 0, 0.3418], ["La", "4i", 0.331, 0, 0.0101], ["La", "4i", 0.4095, 0, 0.6592], ["Mg", "2a", 0, 0, 0], ["N", "2d", 0, 0.5, 0.5], ["N", "4i", 0.1658, 0, 0.4885], ["N", "4i", 0.2046, 0, 0.8508]], "relaxed_in": "r²SCAN", "starting_structure": "a calculated one from the Alexandria database"}, "values": {"sites": {"La1": {"Vzz_1e21_V_per_m2": -15.8, "asymmetry": 0.96, "isotope": "139La", "quadrupole_coupling_size_MHz": 78.7, "highest_NQR_line_MHz": 15.2}, "La2": {"Vzz_1e21_V_per_m2": 13.8, "asymmetry": 0.77, "isotope": "139La", "quadrupole_coupling_size_MHz": 68.5, "highest_NQR_line_MHz": 13.8}, "La3": {"Vzz_1e21_V_per_m2": 10.2, "asymmetry": 0.83, "isotope": "139La", "quadrupole_coupling_size_MHz": 50.8, "highest_NQR_line_MHz": 10.1}, "La4": {"Vzz_1e21_V_per_m2": -7.82, "asymmetry": 0.15, "isotope": "139La", "quadrupole_coupling_size_MHz": 39.0, "highest_NQR_line_MHz": 8.33}, "Mg": {"Vzz_1e21_V_per_m2": 0.8, "asymmetry": 0.83, "isotope": "25Mg", "quadrupole_coupling_size_MHz": 3.86, "highest_NQR_line_MHz": 1.05}, "N1": {"Vzz_1e21_V_per_m2": -1.11, "asymmetry": 0.09, "Vzz_axis": "along b", "isotope": "14N", "quadrupole_coupling_size_MHz": 0.546, "highest_NQR_line_MHz": 0.423}, "N2": {"Vzz_1e21_V_per_m2": 0.44, "asymmetry": 0.76, "Vzz_axis": "along c", "isotope": "14N", "quadrupole_coupling_size_MHz": 0.22, "highest_NQR_line_MHz": 0.207}, "N3": {"Vzz_1e21_V_per_m2": -0.46, "asymmetry": 0.69, "Vzz_axis": "along b", "isotope": "14N", "quadrupole_coupling_size_MHz": 0.226, "highest_NQR_line_MHz": 0.209}}}, "ground_state": {"method": "r²SCAN", "program": "dft", "energy_above_hull_meV_per_atom": 51, "magnetic_order": "ferromagnetic", "kind_of_order_is_decided_in_this_method": false}, "notes_on_the_results": {"notes": ["The run for the nuclei lost most of the crystal's weak moments, so its values aren't those of the magnetic state.", "At La1, La2, La3, La4 and Mg, a coarser mesh of k-points may change the gradient by up to a quarter, or by 0.04 × 10²¹ V/m² where it is small.", "Where the asymmetry is near 1, Vzz's sign and axis say little.", "The remaining notes are on the crystal's structure and ground state.", "The magnetic order is undecided, since a rougher run with opposed spins, which are slight within the atomic spheres, ended near or below parallel spins and wasn't followed up."]}, "run_times": {"this_property": ["r²SCAN single point with electric field gradients, with its SCF unconverged (14 atoms, 648 k-points, spin-polarised): 7.4 min on 16 vCPUs (AMD EPYC).", "r²SCAN single point with electric field gradients, 2 runs (14 atoms, spin-polarised): 4.5 min (375 k-points) and 8.3 min (648 k-points) on 16 vCPUs (AMD EPYC).", "r²SCAN single point, 2 runs (14 atoms, 375 k-points, spin-polarised): 3.9 to 4.2 min each on 16 vCPUs (AMD EPYC).", "Together these used 7.5 vCPU-hours."]}}